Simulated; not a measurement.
{"formula": "Ba4InTaO8", "space_group": "Cmmm", "property": "electric field gradients and quadrupole couplings", "method": {"name": "r²SCAN", "program": "dft", "known_error": "In our tests on 74 crystals, 83 quadrupole couplings of various elements lay typically 10% from the measured ones, and within 25% four times in five, though small ones can be far off."}, "notes": ["The gradients are for atoms at rest. Vzz is the tensor's principal value of largest size. A coupling is the size of eQVzz/h, for the isotope's tabulated quadrupole moment Q (Stone, IAEA, INDC(NDS)-0833, 2021). A site's number counts its element's sites in the structure's order.", "Spin–orbit coupling is left out, which can move the gradients at and beside In and Ta. In our tests it moved some heavy elements' by next to nothing, and Bi's in Bi₂Se₃ by over half.", "The remaining notes are on the crystal's structure and ground state.", "In a wide-gap oxide of Ti, V, Nb, Ta, Mo or W, the gap in r²SCAN is typically 0 to 15% below the measured edge of absorption, by our tests."], "values": {"sites": {"Ba1": {"Vzz_1e21_V_per_m2": -7.33, "asymmetry": 0.31, "isotope": "137Ba", "quadrupole_coupling_size_MHz": 41.8, "highest_NQR_line_MHz": 21.2}, "Ba2": {"Vzz_1e21_V_per_m2": -4.12, "asymmetry": 0.42, "isotope": "137Ba", "quadrupole_coupling_size_MHz": 23.5, "highest_NQR_line_MHz": 12.1}, "In": {"Vzz_1e21_V_per_m2": -10.8, "asymmetry": 0.05, "Vzz_axis": "along b (towards a neighbouring O)", "isotope": "115In", "quadrupole_coupling_size_MHz": 201, "highest_NQR_line_MHz": 33.5}, "Ta": {"Vzz_1e21_V_per_m2": 3.48, "asymmetry": 0.56, "isotope": "181Ta", "quadrupole_coupling_size_MHz": 266, "highest_NQR_line_MHz": 55.2}, "O1": {"Vzz_1e21_V_per_m2": 3.2, "asymmetry": 0.12, "isotope": "17O", "quadrupole_coupling_size_MHz": 1.98, "highest_NQR_line_MHz": 0.593}, "O2": {"Vzz_1e21_V_per_m2": -0.34, "asymmetry": 0.46, "isotope": "17O", "quadrupole_coupling_size_MHz": 0.211, "highest_NQR_line_MHz": 0.061}, "O3": {"Vzz_1e21_V_per_m2": 2.64, "asymmetry": 0.17, "isotope": "17O", "quadrupole_coupling_size_MHz": 1.63, "highest_NQR_line_MHz": 0.487}}}, "structure": {"cell": {"a": 5.885, "b": 13.358, "c": 5.899}, "sites": [["Ba", "4i", 0, 0.3533, 0], ["Ba", "4j", 0, 0.1458, 0.5], ["In", "2a", 0, 0, 0], ["Ta", "2c", 0.5, 0, 0.5], ["O", "4i", 0, 0.1609, 0], ["O", "4j", 0, 0.3485, 0.5], ["O", "8o", 0.2612, 0, 0.2639]], "relaxed_in": "r²SCAN", "starting_structure": "a calculated one, made by putting other elements into a structure from the Materials Project or the Crystallography Open Database and relaxing it with the learned potential PET-OMat"}, "ground_state": {"method": "r²SCAN", "program": "dft", "energy_above_hull_meV_per_atom": 0, "magnetic_order": "none"}, "notes_on_the_results": {"notes": ["By Löwdin's projections, In's p orbital along the axis of Vzz holds 0.44 electrons, and the two across it 0.42 each on average. These counts move charge from anions to cations, so they compare only between sites with like neighbours, and to about 0.03 electron. In our tests an imbalance of under 0.2 electron followed the gradient poorly."]}, "run_times": {"this_property": ["r²SCAN single point with electric field gradients (14 atoms, 200 k-points): 12 s on 4 vCPUs (AMD EPYC).", "r²SCAN single point (14 atoms, 200 k-points): 19 s on 4 vCPUs (AMD EPYC).", "Together these used 2.1 vCPU-minutes."]}}